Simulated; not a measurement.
{"formula": "K2InGaO4", "space_group": "I-4", "property": "electric field gradients and quadrupole couplings", "method": {"name": "r²SCAN", "program": "dft", "known_error": "In our tests on 74 crystals, 83 quadrupole couplings of various elements lay typically 10% from the measured ones, and within 25% four times in five, though small ones can be far off."}, "notes": ["The gradients are for atoms at rest. Vzz is the tensor's principal value of largest size. A coupling is the size of eQVzz/h, for the isotope's tabulated quadrupole moment Q (Stone, IAEA, INDC(NDS)-0833, 2021). A site's number counts its element's sites in the structure's order.", "Spin–orbit coupling is left out, which can move the gradients at and beside In. In our tests it moved some heavy elements' by next to nothing, and Bi's in Bi₂Se₃ by over half.", "The remaining notes are on the crystal's structure and ground state.", "The gap in r²SCAN is typically 20 to 30% too narrow, by our tests."], "values": {"sites": {"K1": {"Vzz_1e21_V_per_m2": 2.78, "asymmetry": 0.0, "isotope": "39K", "quadrupole_coupling_size_MHz": 4.05, "highest_NQR_line_MHz": 2.03}, "K2": {"Vzz_1e21_V_per_m2": 2.1, "asymmetry": 0.0, "isotope": "39K", "quadrupole_coupling_size_MHz": 3.06, "highest_NQR_line_MHz": 1.53}, "In": {"Vzz_1e21_V_per_m2": 7.65, "asymmetry": 0.0, "isotope": "115In", "quadrupole_coupling_size_MHz": 143, "highest_NQR_line_MHz": 23.8}, "Ga": {"Vzz_1e21_V_per_m2": 4.15, "asymmetry": 0.0, "Vzz_axis": "along c", "isotope": "69Ga", "quadrupole_coupling_size_MHz": 17.1, "highest_NQR_line_MHz": 8.57}, "O": {"Vzz_1e21_V_per_m2": 7.37, "asymmetry": 0.41, "isotope": "17O", "quadrupole_coupling_size_MHz": 4.56, "highest_NQR_line_MHz": 1.33}}}, "structure": {"cell": {"a": 5.836, "c": 7.728}, "sites": [["K", "2a", 0, 0, 0], ["K", "2c", 0, 0.5, 0.25], ["In", "2b", 0, 0, 0.5], ["Ga", "2d", 0, 0.5, 0.75], ["O", "8g", 0.1487, 0.2686, 0.6301]], "relaxed_in": "r²SCAN", "starting_structure": "a calculated one from the Alexandria database"}, "ground_state": {"method": "r²SCAN", "program": "dft", "energy_above_hull_meV_per_atom": 58, "magnetic_order": "none"}, "notes_on_the_results": {"notes": ["By Löwdin's projections, Ga's p orbital along the axis of Vzz holds 0.46 electrons, and the two across it 0.45 each on average. These counts move charge from anions to cations, so they compare only between sites with like neighbours, and to about 0.03 electron. In our tests an imbalance of under 0.2 electron followed the gradient poorly."]}, "run_times": {"this_property": ["r²SCAN single point with electric field gradients (8 atoms, 7×7×7 k-mesh): 16 s on 4 vCPUs (Intel Xeon).", "r²SCAN single point (8 atoms, 7×7×7 k-mesh): 25 s on 4 vCPUs (Intel Xeon).", "Together these used 2.7 vCPU-minutes."]}}